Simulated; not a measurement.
{"formula": "NaI2", "space_group": "C2/c", "property": "band gap", "method": {"name": "HSE06, without phonons or spin–orbit coupling, but for the values that name the coupling", "program": "dft", "known_error": "In our tests HSE06 closed several narrow gaps, of up to 0.3 eV, and an optical one of 0.75 eV. A zero can also be false where the real crystal has a lower symmetry."}, "notes": ["The calculation keeps the crystal's symmetry, so it could miss a gap that needs orbitals or charges to order, or atoms to pair."], "caution": "The crystal's structure or ground state is in some doubt; see the notes after the results.", "values": {"band_gap_eV": 0.0, "band_gap_with_spin_orbit_eV": 0.0}, "structure": {"cell": {"a": 12.149, "b": 4.506, "c": 8.641, "beta": 111.35}, "sites": [["Na", "4e", 0, 0.1141, 0.25], ["I", "8f", 0.1294, 0.3759, 0.0101]], "relaxed_in": "r²SCAN+rVV10", "starting_structure": "a calculated one from the Alexandria database"}, "ground_state": {"method": "r²SCAN+rVV10", "program": "dft", "energy_above_hull_meV_per_atom": 78, "band_gap_eV": 0.0, "band_gap_with_spin_orbit_eV": 0.0, "magnetic_order": "none"}, "notes_on_the_results": {"notes": ["When HSE06 is made self-consistent with spin–orbit coupling, there is still no gap.", "The remaining notes are on the crystal's structure and ground state.", "In our runs, under 1% of the halogen-rich crystals that began from a measured structure were metals without moments. So the real crystal may distort, split its valences or take moments, and have a gap, though HSE06 seldom opened one in such a metal's own structure."]}, "run_times": {"this_property": ["HSE06 single point with band energies (6 atoms, 72 k-points, bands at 5 k-points): 10 s on 16 vCPUs (AMD EPYC).", "r²SCAN+SOC single point with band energies (6 atoms, 120 k-points, with a search for the band edges over many further k-points): 8 s on 16 vCPUs (AMD EPYC).", "HSE06+SOC single point with band energies (6 atoms, 72 k-points, bands at 2 k-points): 66 s on 16 vCPUs (AMD EPYC).", "r²SCAN single point, 2 runs (6 atoms): 13 s (50 k-points) and 37 s (450 k-points) on 4 vCPUs (Intel Xeon).", "r²SCAN single point with band energies (6 atoms, 240 k-points, bands at 282 k-points): 5 s on 16 vCPUs (AMD EPYC).", "Together these used 27 vCPU-minutes."]}}